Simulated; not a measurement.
{"formula": "Bi4Ge3O12", "space_group": "I-43d", "property": "the elastic constants, and the bulk, shear and Young's moduli, in HSE06+D3", "method": {"name": "small strains in HSE06, starting from the crystal as relaxed in HSE06+D3", "program": "dft", "run_in": "HSE06+D3", "as_run": ["The DFT code strained the relaxed crystal in HSE06+D3. Its stresses are corrected for a coarse k-mesh by runs of r²SCAN+rVV10."], "in_general": "The crystal is relaxed in HSE06, with D3 dispersion if its ground state is in HSE06+D3 or has layers, chains or molecules, and strained slightly along each independent direction, in its magnetic order. Each cell's atoms are relaxed on a coarse k-mesh, and r²SCAN's change of stress on a fine one corrects for that, except in magnetic, correlated or nearly gapless insulators. The moduli are Hill's means at 0 K. The DFT code relaxes the crystal and each strained cell's atoms, and gives the stresses. Our own scripts combine them and fit the constants."}, "notes": ["The DFT code strained the relaxed crystal in HSE06+D3. Its stresses are corrected for a coarse k-mesh by runs of r²SCAN+rVV10."], "values": {"bulk_modulus_in_HSE06+D3_in_GPa": 62, "shear_modulus_in_HSE06+D3_in_GPa": 48, "Young's_modulus_in_HSE06+D3_in_GPa": 115}, "structure": {"cell": {"a": 10.443}, "sites": [["Bi", "16c", 0.0856, 0.0856, 0.0856], ["Ge", "12a", 0.375, 0, 0.25], ["O", "48e", 0.0381, 0.1244, 0.68]], "relaxed_in": "HSE06+D3", "starting_structure": "a measured one from the Crystallography Open Database"}, "notes_on_the_results": {"notes": ["Elastic constants in GPa (atoms relaxed under strains of about 1%): C₁₁ = 130, C₁₂ = 28.0, C₄₄ = 46.2.", "A polycrystal, by Hill's mean: bulk modulus 62.0 GPa, shear modulus 48.0 GPa, Young's modulus 115 GPa, Poisson's ratio 0.19.", "Held at HSE06+D3's lattice and not its own, and with its atoms relaxed, r²SCAN+rVV10 gives a bulk modulus of 66.8 GPa and a shear modulus of 47.5 GPa."]}, "run_times": {"this_calculation": ["r²SCAN+rVV10 relaxation in a fixed cell for the elastic constants, 3 runs (38 atoms, 32 k-points, 7 steps): 2.0 to 6.8 min each on 16 vCPUs (AMD EPYC), summing to 11 min.", "HSE06+D3 relaxation in a fixed cell for the elastic constants, 2 runs (38 atoms, 2×2×2 k-mesh): 4.0 min (4 steps) and 10 min (5 steps) on 16 vCPUs (AMD EPYC).", "r²SCAN+rVV10 single point for the elastic constants, 2 runs (38 atoms, 2×2×2 k-mesh): 63 to 64 s each on 4 vCPUs (Intel Xeon).", "r²SCAN+rVV10 single point for the elastic constants, 2 runs (38 atoms, 32 k-points): 19 to 37 s each on 16 vCPUs (AMD EPYC).", "Together these used 7.1 vCPU-hours."]}}